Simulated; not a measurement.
{"formula": "FePd8Au2", "space_group": "C2/m", "property": "relaxed structure and formation energy", "method": {"name": "r²SCAN", "program": "dft", "known_error": "On magnetic metals in our tests, it missed measured formation enthalpies by 0.08 eV per atom and volumes by 2% on average. Its competing phases and elements may have used any of our builds. Put on one zero, their energies agreed within 0.13 meV per atom in nine of ten, but about one magnetic run in fifty ended in another state."}, "notes": ["A learned potential took the relaxation's first steps, and DFT finished it. No distortion of lower symmetry was looked for, except any that an order of spins or orbitals brings, so the crystal may be unstable against one.", "The values with spin–orbit coupling rest on a further run, with no atom moved and the spins started along c. All the others leave it out.", "The hull is built from a list of measured and predicted phases of these elements, in the same method. Most of those were relaxed by a learned potential and then loosely by DFT, which in a few left the potential's cell as it was.", "In our tests the cohesive energies of 22 transition metals missed by 0.4 eV per atom on average, and a compound carries its elements' errors in proportion.", "The states at the Fermi level are averaged over about 0.1 eV.", "A label such as Pd1 counts that element's sites, in the structure's order.", "The formation energy is relative to ferromagnetic bcc Fe, fcc Pd (ferromagnetic in r²SCAN, unlike the real metal; the moments lower that metal by about 10 meV per Pd atom) and fcc Au.", "Our list of phases has no other structure of this formula, so none was compared.", "r²SCAN puts the magnetic metals Cr, Fe and Co too low in energy beside many of their compounds, so one that has been made can seem unstable, most of all where that element is among its competing phases. In our tests, the formation energies of CoSb, Co₂P, Zr₂Co, HfCo₂, FeGe, FeSi and Cr₃Si lay about 0.1 to 0.2 eV per atom above measured ones, but those of Pt's alloys with Cr or Fe (CrPt₃, FePt, FePt₃ and Fe₃Pt) lay about as far below.", "r²SCAN can give a metal moments that are too large, or that the real one lacks, and can choose the wrong order."], "structure": {"cell": {"a": 14.146, "b": 3.944, "c": 6.223, "beta": 105.5}, "sites": [["Fe", "2a", 0, 0, 0], ["Pd", "4i", 0.0872, 0, 0.4409], ["Pd", "4i", 0.1768, 0, 0.9087], ["Pd", "4i", 0.3689, 0, 0.8295], ["Pd", "4i", 0.4568, 0, 0.27], ["Au", "4i", 0.2747, 0, 0.3612]], "relaxed_in": "r²SCAN", "before_relaxation": {"source": "a calculated one from the Alexandria database", "space_group": "C2/m", "cell": {"a": 14.266, "b": 3.982, "c": 6.287, "beta": 105.62}, "sites": [["Fe", "2a", 0, 0, 0], ["Pd", "4i", 0.0872, 0, 0.4423], ["Pd", "4i", 0.177, 0, 0.9085], ["Pd", "4i", 0.3689, 0, 0.8293], ["Pd", "4i", 0.4569, 0, 0.2696], ["Au", "4i", 0.2744, 0, 0.3611]]}}, "values": {"formation_energy_eV_per_atom": -0.112, "energy_above_hull_meV_per_atom": 6, "cohesive_energy_eV_per_atom": 4.14, "band_gap_eV": 0.0, "states_at_fermi_level_per_eV_per_atom": 0.72, "unenhanced_sommerfeld_coefficient_mJ_per_K2_per_mol_of_atoms": 1.69, "density_g_per_cm3": 12.92, "volume_Å3_per_atom": 15.21, "magnetic_order": "ferromagnetic", "kind_of_order_is_decided_in_this_method": true, "net_moment_μB_per_formula_unit": 5.75, "formation_energy_with_spin_orbit_eV_per_atom": -0.115, "band_gap_with_spin_orbit_eV": 0.0, "states_at_fermi_level_with_spin_orbit_per_eV_per_atom": 0.73, "dimensions_of_bonding": 3, "is_polar": false, "nearest_neighbours_Å": {"Fe–Pd": 2.69, "Pd–Pd": 2.69, "Pd–Au": 2.78}, "neighbours": {"Fe": "12 Pd at 2.69 to 2.76 Å [cuboctahedron]", "Pd1": "1 Fe at 2.69 Å, 8 Pd at 2.72 to 2.85 Å and 3 Au (2 at 2.82 and 1 at 2.83 Å) [cuboctahedron]", "Pd2": "1 Fe at 2.71 Å, 8 Pd at 2.74 to 2.89 Å and 3 Au at 2.79 Å [cuboctahedron]", "Pd3": "7 Pd at 2.69 to 2.89 Å, 2 Fe at 2.72 Å and 3 Au (2 at 2.85 and 1 at 2.86 Å) [cuboctahedron]", "Pd4": "9 Pd at 2.69 to 2.85 Å, 2 Fe at 2.76 Å and 1 Au at 2.78 Å [cuboctahedron]", "Au": "10 Pd at 2.78 to 2.86 Å and 2 Au at 2.83 Å [cuboctahedron]"}, "shortest_distances_of_other_pairs_Å": {"Fe–Au": 3.93, "Fe–Fe": 3.94}, "lowest_mixture_of_other_formulas": [{"formula": "PdAu", "space_group": "I4_1/amd", "share_of_atoms": 0.364, "formation_energy_eV_per_atom": -0.111, "structure_is_from": "our own calculations"}, {"formula": "FePd5", "space_group": "Cmmm", "share_of_atoms": 0.364, "formation_energy_eV_per_atom": -0.135, "structure_is_from": "Alexandria"}, {"formula": "FePd8", "space_group": "I4/mmm", "share_of_atoms": 0.273, "formation_energy_eV_per_atom": -0.104, "structure_is_from": "OQMD"}], "energy_above_that_mixture_meV_per_atom": 6}, "notes_on_the_results": {"notes": ["The relaxed crystal is itself among the listed phases, one from Alexandria."]}, "run_times": {"relaxation_and_ground_state": ["The learned potential PET-OMat, first guess at the structure, which DFT may not use (11 atoms): 12 s on 4 vCPUs (AMD EPYC).", "r²SCAN single point, 2 runs (11 atoms): 20 s (72 k-points, spin-polarised) and 31 s (315 k-points, light settings) on 4 vCPUs (AMD EPYC).", "r²SCAN single point, 16 runs (spin-polarised): from 14 s (11 atoms, 288 k-points, light settings) to 2.0 min (44 atoms, 160 k-points) on 16 vCPUs (AMD EPYC), summing to 10 min.", "r²SCAN relaxation, 3 runs (spin-polarised): from 19 s (11 atoms, 225 k-points, 5 steps) to 2.3 min (44 atoms, 160 k-points, 4 steps) on 16 vCPUs (AMD EPYC), summing to 3.8 min.", "r²SCAN single point with band energies (11 atoms, 640 k-points, bands at 383 k-points, spin-polarised): 57 s on 16 vCPUs (AMD EPYC).", "r²SCAN single point with density of states (11 atoms, 135 k-points, 1,080-point k-mesh for the density of states, spin-polarised): 19 s on 16 vCPUs (AMD EPYC).", "r²SCAN+SOC single point with density of states (11 atoms, 135 k-points, 1,080-point k-mesh for the density of states): 87 s on 16 vCPUs (AMD EPYC).", "Together these used 4.5 vCPU-hours."]}}